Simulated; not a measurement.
{"material": "Zr₅Pb₃ on 4H-SiC(0001)", "family": "contacts to silicon carbide", "design": {"semiconductor": "4H-SiC", "face": "(0001)", "contact": "Zr5Pb3"}, "name": "Zr₅Pb₃ on 4H-SiC(0001)", "semiconductor": "4H-SiC", "semiconductor_face": "(0001)", "contact": "Zr5Pb3", "contact_structure": "relaxed from COD 1522609", "contact_space_group": "P6_3/mcm", "spin": "none, so any magnetic order is left out", "terminating_element": null, "segregated_element": null, "method": "Periodic cells of alternating semiconductor and contact, each with two interfaces and its own orientation of the contact, which takes the strain. The learned potential PET-MAD chose each cell's endings and arrangement. Our DFT code then relaxed all but the semiconductor's middle in r²SCAN (PAW, 480 eV). That build's own runs of the bulk crystals set its energies and levels against tables of the crystals' lattices, energies of formation and HSE06 band edges. Those tables and the comparison with measurements were made beforehand, with older builds of our DFT code. The potential searched cell 1 twice, on slabs with 6 and with 12 Å of the contact, and the first structure was kept unless the second was over 0.02 J/m² lower by that potential. A barrier joins r²SCAN's Fermi level to the bulk's HSE06 band edges through the electrostatic potential in that middle, with spin–orbit coupling in the valence edge. It is the named face's, and the interface energy is the mean of that face's and the opposite one's. The interface energy is against the bulk semiconductor and the strained contact, whose strain energy is the learned potential's, at the chemical potentials given, which are in the middle of any range that is left free, and against the pure element for any added atoms. That with no reservoir has each cell at the potentials that favour it least, of those that the two crystals allow. A relaxation has settled once its forces are under 0.12 eV/Å and the next step promises under 0.03 eV, or once they are under 0.35 eV/Å and two steps have gained under 0.03 eV.", "check_against_measurements": {"summary": "This method failed its comparison with measurements on such contacts. Against 8 published barriers of cleanly laid or reacted contacts on bare 6H-SiC, it was 0.39 eV off (root mean square), and 0.18 eV too high on average. Seven more, on oxygen-covered 3C-SiC, were 0.71 eV too low. Over all 15, the difference between two contacts was 0.51 eV off, which is worse than the 0.41 eV of predicting none, and had the right sign in only 12 of 23 pairs that differ by 0.2 eV or more. Most compounds, and interface energies, are unchecked. The calculated gaps are 0.11 to 0.14 eV under the measured ones in Hara's thesis (Kyoto University). So these values are this method's, and aren't known to be a real contact's.", "properties": {}}, "notes": ["on this polar face the barrier is rough, as the potential's slope in the semiconductor's middle is followed in a straight line to the face", "every interface is clean and at 0 K; the search lets the outer 3 to 4 Å of each crystal mix, which for a reactive metal can take up most or all of the contact, as that may be only 11 Å thick", "the search is short and can miss the lowest arrangement, and the barriers have no image lowering or band bending", "the k-mesh is shifted to leave out the zone's centre, so states at a band's very edge aren't sampled; a negative barrier means that the Fermi level lies in the band, and its size is rough", "VASP supplied the band edges' small steps from the k-mesh to the true extrema, and the spin–orbit shift", "the search could add or remove outer atoms, so the element that meets the contact needn't be the one that usually ends this face"], "electron_barrier_eV": 0.95, "hole_barrier_eV": 2.19, "hse06_band_gap_eV": 3.14, "interface_energy_J_per_m2": 0.96, "interface_energy_with_no_reservoir_J_per_m2": 1.18, "values_are": "means over the cells", "cells_without_a_result": 0, "barrier_standard_error_eV": 0.19, "barrier_standard_error_is": "from the 0.27 eV by which such a contact's cells usually scatter", "chemical_potentials_against_the_elements_eV": {"Si": -0.36, "C": -0.36, "Zr": -0.31, "Pb": -0.51}, "cells": [{"contact_face": "(0001)", "contact_strains_percent": [-5.6, -5.6], "area_angstrom2": 57.4, "formula": "C63Pb14Si64Zr29", "electron_barrier_eV": 1.06, "hole_barrier_eV": 2.07, "interface_energy_J_per_m2": 0.88, "rough_electron_barrier_at_the_opposite_face_eV": 1.19, "k_mesh": [4, 4, 1], "largest_force_eV_per_angstrom": 0.083, "relaxation_settled": true, "thickest_mixed_layer_angstrom": 0.7, "contact_atoms": 43, "contact_atoms_over_3.6_angstrom_from_the_semiconductors": 27, "structure_from_the_learned_potential": {"lattice_angstrom": [[-1.538, 7.991, 0.0], [-6.152, -5.327, 0.0], [0.526, -0.274, 39.628]], "species": ["Zr", "Zr", "Zr", "Pb", "Pb", "Pb", "Pb", "Zr", "Zr", "Zr", "Zr", "Zr", "Zr", "C", "C", "C", "C", "C", "C", "C", "Si", "Si", "Si", "Si", "Si", "Si", "Si", "C", "C", "C", "C", "C", "C", "C", "Si", "Si", "Si", "Si", "Si", "Si", "Si", "C", "C", "C", "C", "C", "C", "C", "Si", "Si", "Si", "Si", "Si", "Si", "Si", "C", "C", "C", "C", "C", "C", "C", "Si", "Si", "Si", "Si", "Si", "Si", "Si", "C", "C", "C", "C", "C", "C", "C", "Si", "Si", "Si", "Si", "Si", "Si", "Si", "C", "C", "C", "C", "C", "C", "C", "Si", "Si", "Si", "Si", "Si", "Si", "Si", "C", "C", "C", "C", "C", "C", "C", "Si", "Si", "Si", "Si", "Si", "Si", "Si", "C", "C", "C", "C", "C", "C", "C", "Si", "Si", "Si", "Si", "Si", "Si", "Si", "C", "C", "C", "C", "C", "C", "C", "Si", "Si", "Si", "Si", "Si", "Si", "Si", "Zr", "Zr", "Zr", "Zr", "Si", "Pb", "Zr", "Pb", "Pb", "Pb", "Zr", "Zr", "Zr", "Zr", "Zr", "Zr", "Pb", "Pb", "Pb", "Zr", "Zr", "Zr", "Zr", "Pb", "Zr", "Pb", "Pb", "Zr", "Zr", "Zr", "Zr"], "cartesian_positions_angstrom": [[-4.312, 2.852, -15.277], [-3.178, 5.736, -15.218], [-4.802, -2.768, -15.322], [-3.531, -0.145, -15.214], [-7.34, 2.563, -14.731], [-1.434, 3.452, -14.483], [-4.722, 0.946, -12.824], [-1.578, 0.877, -12.432], [-3.115, -1.718, -12.254], [-1.531, 6.18, -12.24], [-6.097, 3.579, -12.176], [-3.138, 3.551, -12.094], [-6.11, -1.706, -12.001], [-7.685, 2.653, -10.458], [-1.55, 2.651, -10.431], [-3.083, 5.338, -10.418], [-3.016, -0.02, -10.405], [-4.615, -2.659, -10.4], [-4.617, 2.706, -10.368], [-6.201, -0.022, -10.338], [-3.087, 1.743, -9.788], [-6.172, -3.578, -9.786], [-6.135, 1.761, -9.778], [-4.587, -0.849, -9.768], [-1.518, -0.883, -9.758], [-4.624, 4.466, -9.72], [-1.566, 4.437, -9.716], [-6.153, -3.556, -7.895], [-3.078, 1.772, -7.889], [-6.155, 1.778, -7.882], [-4.609, -0.886, -7.879], [-1.522, -0.895, -7.868], [-4.614, 4.451, -7.849], [-1.554, 4.424, -7.846], [-1.539, 0.885, -7.247], [-6.149, -1.781, -7.247], [-4.615, 0.89, -7.245], [-6.156, 3.55, -7.242], [-1.533, 6.211, -7.232], [-3.069, -1.768, -7.232], [-3.084, 3.54, -7.228], [-1.538, 0.889, -5.356], [-3.08, 3.547, -5.344], [-6.15, -1.778, -5.356], [-1.535, 6.213, -5.347], [-3.074, -1.772, -5.347], [-4.614, 0.888, -5.355], [-6.155, 3.552, -5.353], [-6.153, -3.552, -4.724], [-1.538, 4.436, -4.723], [-4.614, -0.887, -4.724], [-6.151, 1.775, -4.722], [-1.536, -0.887, -4.722], [-3.077, 1.773, -4.722], [-4.616, 4.44, -4.722], [-6.152, -3.552, -2.836], [-1.538, 4.44, -2.836], [-4.614, -0.888, -2.836], [-6.152, 1.776, -2.836], [-1.538, -0.888, -2.836], [-3.076, 1.776, -2.836], [-4.614, 4.44, -2.836], [-4.614, -2.664, -2.205], [-6.152, -0.0, -2.205], [-3.076, -0.0, -2.205], [-4.614, 2.664, -2.205], [0.0, 0.0, -2.205], [-1.538, 2.664, -2.205], [-3.076, 5.327, -2.205], [-4.614, -2.664, -0.312], [-6.152, -0.0, -0.312], [-3.076, -0.0, -0.312], [-4.614, 2.664, -0.312], [0.0, 0.0, -0.312], [-1.538, 2.664, -0.312], [-3.076, 5.327, -0.312], [-6.152, -3.552, 0.312], [-1.538, 4.44, 0.312], [-4.614, -0.888, 0.312], [-6.152, 1.776, 0.312], [-1.538, -0.888, 0.312], [-3.076, 1.776, 0.312], [-4.614, 4.44, 0.312], [-6.152, -3.552, 2.199], [-1.538, 4.44, 2.199], [-4.614, -0.888, 2.199], [-6.152, 1.776, 2.199], [-1.538, -0.888, 2.199], [-3.076, 1.776, 2.199], [-4.614, 4.44, 2.199], [-1.538, 0.888, 2.83], [-3.076, 3.552, 2.83], [-6.152, -1.776, 2.83], [-1.538, 6.215, 2.83], [-3.076, -1.776, 2.83], [-4.614, 0.888, 2.83], [-6.152, 3.552, 2.83], [-1.531, 0.888, 4.734], [-3.078, 3.556, 4.729], [-6.154, -1.777, 4.734], [-1.539, 6.214, 4.728], [-3.073, -1.77, 4.73], [-4.614, 0.89, 4.729], [-6.151, 3.557, 4.734], [-6.15, -3.55, 5.361], [-1.542, 4.439, 5.348], [-4.615, -0.888, 5.344], [-6.156, 1.778, 5.338], [-1.532, -0.889, 5.352], [-3.071, 1.778, 5.337], [-4.614, 4.45, 5.348], [-3.07, 1.779, 7.226], [-6.162, 1.776, 7.228], [-4.617, -0.889, 7.238], [-4.615, 4.454, 7.251], [-1.542, 4.438, 7.25], [-1.527, -0.891, 7.259], [-6.151, -3.549, 7.277], [-4.619, 2.662, 7.823], [-3.076, 0.002, 7.842], [-6.154, 0.004, 7.846], [-1.547, 2.67, 7.88], [-3.07, 5.324, 7.886], [-4.612, -2.652, 7.891], [-7.681, 2.662, 7.892], [-4.626, 2.65, 9.691], [-3.078, 0.003, 9.726], [-6.153, 0.006, 9.737], [-1.55, 2.68, 9.807], [-3.064, 5.31, 9.821], [-4.611, -2.65, 9.827], [-7.674, 2.657, 9.831], [-3.12, 1.774, 10.337], [-1.556, -0.894, 10.378], [-4.622, -0.832, 10.385], [-4.609, 4.384, 10.374], [-6.171, -3.538, 10.388], [-6.102, 1.757, 10.412], [-1.492, 4.456, 10.453], [-4.57, -2.618, 12.438], [-7.611, 2.721, 12.497], [-1.808, 2.581, 12.53], [-3.083, 5.259, 12.581], [-4.735, 3.003, 12.731], [-2.932, -0.132, 12.867], [-5.962, 0.226, 12.956], [-6.12, -2.252, 14.882], [-1.821, 6.651, 15.088], [-3.784, 1.358, 15.343], [-5.823, 3.399, 15.363], [-3.243, -1.632, 15.611], [-2.721, 4.003, 15.799], [-5.898, -0.008, 16.783], [-1.191, 1.049, 16.642], [-4.477, -2.841, 18.31], [-3.321, -0.196, 18.351], [-6.762, 2.374, 18.262], [-1.148, 3.405, 18.458], [-3.919, 2.686, 18.641], [-2.822, 5.749, 18.647], [-1.13, 0.906, 19.959], [-5.76, 0.144, 19.949], [-5.712, -2.343, 21.457], [-2.954, -1.626, 21.274], [-3.598, 1.24, 21.578], [-1.642, 6.66, 21.64], [-5.593, 3.31, 21.253], [-2.405, 3.872, 21.511], [-5.753, -0.061, 23.352], [-0.985, 1.092, 23.086]]}, "structure_relaxed_in_r2scan": {"lattice_angstrom": [[-1.538, 7.991, 0.0], [-6.152, -5.327, 0.0], [0.511, -0.191, 39.651]], "species": ["Zr", "Zr", "Zr", "Pb", "Pb", "Pb", "Pb", "Zr", "Zr", "Zr", "Zr", "Zr", "Zr", "C", "C", "C", "C", "C", "C", "C", "Si", "Si", "Si", "Si", "Si", "Si", "Si", "C", "C", "C", "C", "C", "C", "C", "Si", "Si", "Si", "Si", "Si", "Si", "Si", "C", "C", "C", "C", "C", "C", "C", "Si", "Si", "Si", "Si", "Si", "Si", "Si", "C", "C", "C", "C", "C", "C", "C", "Si", "Si", "Si", "Si", "Si", "Si", "Si", "C", "C", "C", "C", "C", "C", "C", "Si", "Si", "Si", "Si", "Si", "Si", "Si", "C", "C", "C", "C", "C", "C", "C", "Si", "Si", "Si", "Si", "Si", "Si", "Si", "C", "C", "C", "C", "C", "C", "C", "Si", "Si", "Si", "Si", "Si", "Si", "Si", "C", "C", "C", "C", "C", "C", "C", "Si", "Si", "Si", "Si", "Si", "Si", "Si", "C", "C", "C", "C", "C", "C", "C", "Si", "Si", "Si", "Si", "Si", "Si", "Si", "Zr", "Zr", "Zr", "Zr", "Si", "Pb", "Zr", "Pb", "Pb", "Pb", "Zr", "Zr", "Zr", "Zr", "Zr", "Zr", "Pb", "Pb", "Pb", "Zr", "Zr", "Zr", "Zr", "Pb", "Zr", "Pb", "Pb", "Zr", "Zr", "Zr", "Zr"], "cartesian_positions_angstrom": [[-4.253, 2.722, -15.266], [-3.198, 5.635, -15.062], [-4.817, -2.896, -15.378], [-3.581, -0.27, -15.232], [-7.296, 2.43, -14.794], [-1.409, 3.349, -14.478], [-4.74, 0.904, -12.824], [-1.52, 0.878, -12.398], [-3.079, -1.724, -12.205], [-1.539, 6.167, -12.175], [-6.09, 3.628, -12.22], [-3.157, 3.583, -12.13], [-6.125, -1.697, -12.01], [-7.682, 2.668, -10.465], [-1.548, 2.66, -10.431], [-3.077, 5.35, -10.412], [-3.019, -0.005, -10.386], [-4.61, -2.642, -10.413], [-4.618, 2.708, -10.382], [-6.198, -0.012, -10.32], [-3.087, 1.76, -9.796], [-6.165, -3.565, -9.801], [-6.134, 1.778, -9.783], [-4.592, -0.836, -9.764], [-1.516, -0.864, -9.754], [-4.624, 4.47, -9.745], [-1.564, 4.438, -9.723], [-6.152, -3.549, -7.898], [-3.078, 1.781, -7.887], [-6.156, 1.786, -7.881], [-4.608, -0.883, -7.873], [-1.519, -0.888, -7.862], [-4.615, 4.457, -7.859], [-1.556, 4.43, -7.846], [-1.538, 0.893, -7.253], [-6.151, -1.777, -7.254], [-4.614, 0.898, -7.252], [-6.155, 3.558, -7.25], [-1.533, 6.217, -7.236], [-3.068, -1.764, -7.237], [-3.087, 3.548, -7.233], [-1.538, 0.892, -5.353], [-3.082, 3.55, -5.341], [-6.15, -1.775, -5.354], [-1.534, 6.215, -5.343], [-3.074, -1.77, -5.344], [-4.615, 0.891, -5.352], [-6.154, 3.555, -5.351], [-6.152, -3.549, -4.727], [-1.538, 4.439, -4.726], [-4.614, -0.885, -4.727], [-6.151, 1.778, -4.726], [-1.535, -0.884, -4.726], [-3.077, 1.776, -4.725], [-4.616, 4.443, -4.725], [-6.152, -3.552, -2.836], [-1.538, 4.44, -2.836], [-4.614, -0.888, -2.836], [-6.152, 1.776, -2.836], [-1.538, -0.888, -2.836], [-3.076, 1.776, -2.836], [-4.614, 4.44, -2.836], [-4.614, -2.664, -2.205], [-6.152, 0.0, -2.205], [-3.076, 0.0, -2.205], [-4.614, 2.664, -2.205], [0.0, 0.0, -2.205], [-1.538, 2.664, -2.205], [-3.076, 5.327, -2.205], [-4.614, -2.664, -0.312], [-6.152, 0.0, -0.312], [-3.076, 0.0, -0.312], [-4.614, 2.664, -0.312], [0.0, 0.0, -0.312], [-1.538, 2.664, -0.312], [-3.076, 5.327, -0.312], [-6.152, -3.552, 0.312], [-1.538, 4.44, 0.312], [-4.614, -0.888, 0.312], [-6.152, 1.776, 0.312], [-1.538, -0.888, 0.312], [-3.076, 1.776, 0.312], [-4.614, 4.44, 0.312], [-6.152, -3.552, 2.199], [-1.538, 4.44, 2.199], [-4.614, -0.888, 2.199], [-6.152, 1.776, 2.199], [-1.538, -0.888, 2.199], [-3.076, 1.776, 2.199], [-4.614, 4.44, 2.199], [-1.538, 0.888, 2.83], [-3.076, 3.552, 2.83], [-6.152, -1.776, 2.83], [-1.538, 6.215, 2.83], [-3.076, -1.776, 2.83], [-4.614, 0.888, 2.83], [-6.152, 3.552, 2.83], [-1.527, 0.892, 4.729], [-3.072, 3.558, 4.722], [-6.147, -1.773, 4.725], [-1.531, 6.218, 4.721], [-3.064, -1.77, 4.724], [-4.608, 0.893, 4.723], [-6.145, 3.562, 4.726], [-6.142, -3.545, 5.362], [-1.535, 4.443, 5.345], [-4.605, -0.886, 5.341], [-6.147, 1.786, 5.34], [-1.523, -0.884, 5.354], [-3.066, 1.784, 5.343], [-4.605, 4.45, 5.354], [-3.058, 1.792, 7.226], [-6.143, 1.793, 7.219], [-4.597, -0.883, 7.221], [-4.598, 4.457, 7.252], [-1.529, 4.447, 7.234], [-1.511, -0.881, 7.252], [-6.134, -3.538, 7.269], [-4.605, 2.669, 7.852], [-3.062, 0.013, 7.844], [-6.133, 0.017, 7.826], [-1.526, 2.681, 7.886], [-3.053, 5.334, 7.89], [-4.591, -2.642, 7.896], [-7.663, 2.675, 7.892], [-4.614, 2.662, 9.725], [-3.058, 0.021, 9.713], [-6.118, 0.028, 9.68], [-1.514, 2.696, 9.79], [-3.035, 5.329, 9.806], [-4.572, -2.626, 9.818], [-7.656, 2.673, 9.818], [-3.092, 1.784, 10.355], [-1.54, -0.869, 10.379], [-4.613, -0.8, 10.394], [-4.578, 4.395, 10.406], [-6.125, -3.523, 10.404], [-6.094, 1.739, 10.444], [-1.434, 4.493, 10.433], [-4.545, -2.578, 12.423], [-7.536, 2.736, 12.524], [-1.741, 2.659, 12.414], [-3.032, 5.296, 12.5], [-4.544, 3.108, 13.147], [-2.841, -0.076, 12.961], [-5.968, 0.176, 13.134], [-6.203, -2.402, 14.857], [-1.992, 6.603, 15.141], [-3.885, 1.263, 15.508], [-5.971, 3.254, 15.462], [-3.386, -1.672, 15.593], [-2.832, 3.897, 15.772], [-6.038, -0.134, 16.81], [-1.276, 1.035, 16.737], [-4.643, -2.884, 18.256], [-3.438, -0.278, 18.365], [-6.848, 2.3, 18.272], [-1.299, 3.374, 18.558], [-4.028, 2.633, 18.661], [-2.934, 5.715, 18.741], [-1.21, 0.803, 19.998], [-5.859, 0.125, 19.982], [-5.757, -2.416, 21.403], [-3.034, -1.645, 21.306], [-3.67, 1.23, 21.613], [-1.74, 6.601, 21.722], [-5.662, 3.256, 21.164], [-2.44, 3.822, 21.59], [-5.806, -0.157, 23.308], [-1.032, 1.096, 23.1]]}}, {"contact_face": "(0001)", "contact_strains_percent": [7.0, 7.0], "area_angstrom2": 73.7, "formula": "C81Pb16Si82Zr30", "electron_barrier_eV": 0.84, "hole_barrier_eV": 2.3, "interface_energy_J_per_m2": 1.05, "rough_electron_barrier_at_the_opposite_face_eV": 1.44, "k_mesh": [4, 4, 1], "largest_force_eV_per_angstrom": 0.047, "relaxation_settled": true, "thickest_mixed_layer_angstrom": 1.4, "contact_atoms": 46, "contact_atoms_over_3.6_angstrom_from_the_semiconductors": 26, "structure_from_the_learned_potential": {"lattice_angstrom": [[9.227, 0.0, 0.0], [-4.614, 7.991, 0.0], [-3.266, -0.978, 38.257]], "species": ["Zr", "Pb", "Zr", "Zr", "Pb", "Pb", "Si", "Pb", "Pb", "Zr", "Zr", "Zr", "Zr", "Zr", "Zr", "C", "C", "C", "C", "C", "C", "C", "C", "C", "Si", "Si", "Si", "Si", "Si", "Si", "Si", "Si", "Si", "C", "C", "C", "C", "C", "C", "C", "C", "C", "Si", "Si", "Si", "Si", "Si", "Si", "Si", "Si", "Si", "C", "C", "C", "C", "C", "C", "C", "C", "C", "Si", "Si", "Si", "Si", "Si", "Si", "Si", "Si", "Si", "C", "C", "C", "C", "C", "C", "C", "C", "C", "Si", "Si", "Si", "Si", "Si", "Si", "Si", "Si", "Si", "C", "C", "C", "C", "C", "C", "C", "C", "C", "Si", "Si", "Si", "Si", "Si", "Si", "Si", "Si", "Si", "C", "C", "C", "C", "C", "C", "C", "C", "C", "Si", "Si", "Si", "Si", "Si", "Si", "Si", "Si", "Si", "C", "C", "C", "C", "C", "C", "C", "C", "C", "Si", "Si", "Si", "Si", "Si", "Si", "Si", "Si", "Si", "C", "C", "C", "C", "C", "C", "C", "C", "C", "Si", "Si", "Si", "Si", "Si", "Si", "Si", "Si", "Si", "C", "C", "C", "C", "C", "C", "C", "C", "C", "Si", "Si", "Si", "Si", "Si", "Si", "Si", "Si", "Si", "Zr", "Zr", "Zr", "Zr", "Zr", "Zr", "Zr", "Pb", "Pb", "Pb", "Pb", "Pb", "Zr", "Zr", "Zr", "Zr", "Pb", "Pb", "Pb", "Zr", "Zr", "Zr", "Zr", "Zr", "Pb", "Pb", "Pb", "Zr", "Zr", "Zr", "Zr", "Zr"], "cartesian_positions_angstrom": [[-3.762, 7.51, -15.253], [0.397, 7.476, -15.762], [2.708, 5.751, -14.991], [7.1, 1.636, -14.975], [5.268, 4.356, -14.713], [0.988, 2.681, -14.691], [8.187, -0.053, -13.439], [-1.645, 6.149, -13.264], [4.499, 1.116, -13.214], [3.023, 3.58, -12.306], [1.431, 6.632, -12.187], [-0.04, 3.736, -12.133], [4.686, 6.114, -12.085], [1.591, 0.75, -12.124], [6.207, 3.425, -12.02], [1.522, 2.673, -10.486], [3.073, 5.335, -10.468], [0.03, 5.341, -10.425], [-1.537, 2.698, -10.414], [4.607, 2.695, -10.402], [-4.548, 7.951, -10.381], [6.103, 5.274, -10.353], [3.005, 0.02, -10.371], [1.52, 7.949, -10.363], [-0.028, 1.755, -9.824], [6.142, 1.718, -9.797], [-0.074, 7.127, -9.784], [3.088, 1.775, -9.788], [1.551, 4.458, -9.778], [3.094, 7.131, -9.782], [-1.542, 4.487, -9.748], [-3.051, 7.062, -9.706], [4.59, 4.421, -9.69], [0.005, 1.772, -7.912], [6.152, 1.781, -7.895], [1.547, 4.435, -7.885], [3.069, 1.787, -7.884], [3.084, 7.096, -7.883], [-0.013, 7.101, -7.877], [-1.531, 4.445, -7.862], [4.596, 4.439, -7.823], [-3.072, 7.08, -7.826], [7.693, 0.888, -7.26], [1.535, 6.22, -7.258], [1.539, 0.883, -7.254], [0.006, 3.544, -7.257], [4.61, 0.889, -7.255], [6.154, 3.549, -7.242], [3.067, 3.545, -7.223], [4.61, 6.214, -7.218], [-1.531, 6.213, -7.215], [1.538, 6.215, -5.358], [4.614, 0.89, -5.358], [3.071, 3.549, -5.339], [4.61, 6.216, -5.335], [7.691, 0.889, -5.363], [6.154, 3.55, -5.35], [-1.534, 6.212, -5.333], [1.537, 0.889, -5.356], [0.003, 3.548, -5.361], [3.073, 7.105, -4.725], [6.153, 1.774, -4.728], [4.613, 4.438, -4.722], [-3.076, 7.104, -4.722], [0.001, 1.774, -4.728], [-1.534, 4.435, -4.723], [0.003, 7.104, -4.724], [3.074, 1.773, -4.724], [1.535, 4.44, -4.725], [3.076, 7.103, -2.836], [6.152, 1.776, -2.836], [4.614, 4.44, -2.836], [-3.076, 7.103, -2.836], [0.0, 1.776, -2.836], [-1.538, 4.44, -2.836], [0.0, 7.103, -2.836], [3.076, 1.776, -2.836], [1.538, 4.44, -2.836], [0.0, 0.0, -2.205], [7.69, 2.664, -2.205], [6.152, 5.327, -2.205], [-1.538, 7.991, -2.205], [1.538, 2.664, -2.205], [0.0, 5.327, -2.205], [1.538, 7.991, -2.205], [4.614, 2.664, -2.205], [3.076, 5.327, -2.205], [0.0, 0.0, -0.312], [7.69, 2.664, -0.312], [6.152, 5.327, -0.312], [-1.538, 7.991, -0.312], [1.538, 2.664, -0.312], [0.0, 5.327, -0.312], [1.538, 7.991, -0.312], [4.614, 2.664, -0.312], [3.076, 5.327, -0.312], [3.076, 7.103, 0.312], [6.152, 1.776, 0.312], [4.614, 4.44, 0.312], [-3.076, 7.103, 0.312], [0.0, 1.776, 0.312], [-1.538, 4.44, 0.312], [0.0, 7.103, 0.312], [3.076, 1.776, 0.312], [1.538, 4.44, 0.312], [3.076, 7.103, 2.199], [6.152, 1.776, 2.199], [4.614, 4.44, 2.199], [-3.076, 7.103, 2.199], [0.0, 1.776, 2.199], [-1.538, 4.44, 2.199], [0.0, 7.103, 2.199], [3.076, 1.776, 2.199], [1.538, 4.44, 2.199], [1.538, 6.215, 2.83], [4.614, 0.888, 2.83], [3.076, 3.552, 2.83], [4.614, 6.215, 2.83], [7.69, 0.888, 2.83], [6.152, 3.552, 2.83], [-1.538, 6.215, 2.83], [1.538, 0.888, 2.83], [0.0, 3.552, 2.83], [1.538, 6.22, 4.731], [4.616, 0.886, 4.73], [3.076, 3.553, 4.728], [4.613, 6.218, 4.731], [7.689, 0.889, 4.73], [6.152, 3.551, 4.731], [-1.536, 6.217, 4.731], [1.539, 0.89, 4.727], [0.001, 3.553, 4.727], [3.076, 7.106, 5.35], [6.151, 1.775, 5.35], [4.612, 4.44, 5.345], [-3.075, 7.108, 5.344], [-0.001, 1.776, 5.344], [-1.536, 4.438, 5.344], [-0.0, 7.103, 5.353], [3.079, 1.776, 5.344], [1.538, 4.444, 5.345], [-0.0, 1.778, 7.24], [1.538, 4.448, 7.24], [3.082, 1.776, 7.239], [4.611, 4.441, 7.239], [-1.535, 4.436, 7.239], [-3.074, 7.113, 7.239], [3.078, 7.108, 7.254], [6.152, 1.772, 7.255], [-0.001, 7.102, 7.259], [1.542, 2.669, 7.845], [-3.074, 5.333, 7.844], [-1.535, 2.663, 7.87], [3.076, 5.33, 7.87], [4.614, 2.668, 7.87], [-1.54, 7.997, 7.875], [-4.608, 7.998, 7.873], [1.538, 7.986, 7.879], [-0.004, 5.322, 7.877], [1.546, 2.675, 9.723], [6.153, 5.338, 9.726], [7.689, 2.655, 9.779], [4.617, 2.671, 9.779], [3.074, 5.34, 9.78], [3.071, 0.007, 9.79], [0.006, 0.012, 9.786], [-0.015, 5.314, 9.791], [1.532, 7.973, 9.807], [4.634, 4.468, 10.355], [6.15, 1.762, 10.364], [-3.08, 7.085, 10.387], [3.06, 1.802, 10.381], [0.035, 1.803, 10.38], [-0.017, 7.09, 10.382], [-1.579, 4.433, 10.388], [3.095, 7.111, 10.393], [1.543, 4.421, 10.38], [4.655, 2.752, 12.425], [3.034, 0.07, 12.481], [0.062, 0.095, 12.492], [7.678, 2.593, 12.456], [-0.02, 5.251, 12.48], [3.121, 5.298, 12.48], [1.503, 7.901, 12.572], [6.105, 5.432, 13.306], [1.682, 2.673, 13.344], [3.492, 7.237, 15.195], [4.541, 1.365, 15.013], [-1.083, 3.576, 15.142], [1.563, 5.054, 15.258], [-1.083, 6.617, 15.372], [5.138, 4.18, 16.053], [1.0, 1.277, 15.995], [2.442, 3.483, 17.661], [6.963, 1.842, 17.696], [-2.94, 6.618, 17.811], [-0.498, 4.577, 17.825], [4.032, 0.762, 17.852], [1.9, 6.653, 18.043], [5.081, 4.036, 19.173], [0.538, 1.26, 19.069], [-1.351, 3.5, 20.579], [3.847, 6.613, 20.464], [3.29, 1.748, 20.582], [6.26, 0.886, 20.638], [1.631, 4.327, 20.633], [-0.527, 6.637, 20.329], [4.929, 3.832, 22.284], [0.318, 1.226, 22.062]]}, "structure_relaxed_in_r2scan": {"lattice_angstrom": [[9.227, 0.0, 0.0], [-4.614, 7.991, 0.0], [-3.313, -0.982, 38.28]], "species": ["Zr", "Pb", "Zr", "Zr", "Pb", "Pb", "Si", "Pb", "Pb", "Zr", "Zr", "Zr", "Zr", "Zr", "Zr", "C", "C", "C", "C", "C", "C", "C", "C", "C", "Si", "Si", "Si", "Si", "Si", "Si", "Si", "Si", "Si", "C", "C", "C", "C", "C", "C", "C", "C", "C", "Si", "Si", "Si", "Si", "Si", "Si", "Si", "Si", "Si", "C", "C", "C", "C", "C", "C", "C", "C", "C", "Si", "Si", "Si", "Si", "Si", "Si", "Si", "Si", "Si", "C", "C", "C", "C", "C", "C", "C", "C", "C", "Si", "Si", "Si", "Si", "Si", "Si", "Si", "Si", "Si", "C", "C", "C", "C", "C", "C", "C", "C", "C", "Si", "Si", "Si", "Si", "Si", "Si", "Si", "Si", "Si", "C", "C", "C", "C", "C", "C", "C", "C", "C", "Si", "Si", "Si", "Si", "Si", "Si", "Si", "Si", "Si", "C", "C", "C", "C", "C", "C", "C", "C", "C", "Si", "Si", "Si", "Si", "Si", "Si", "Si", "Si", "Si", "C", "C", "C", "C", "C", "C", "C", "C", "C", "Si", "Si", "Si", "Si", "Si", "Si", "Si", "Si", "Si", "C", "C", "C", "C", "C", "C", "C", "C", "C", "Si", "Si", "Si", "Si", "Si", "Si", "Si", "Si", "Si", "Zr", "Zr", "Zr", "Zr", "Zr", "Zr", "Zr", "Pb", "Pb", "Pb", "Pb", "Pb", "Zr", "Zr", "Zr", "Zr", "Pb", "Pb", "Pb", "Zr", "Zr", "Zr", "Zr", "Zr", "Pb", "Pb", "Pb", "Zr", "Zr", "Zr", "Zr", "Zr"], "cartesian_positions_angstrom": [[-3.741, 7.537, -15.249], [0.432, 7.483, -15.764], [2.721, 5.757, -14.961], [7.117, 1.669, -14.982], [5.273, 4.367, -14.736], [1.028, 2.71, -14.711], [8.194, -0.019, -13.44], [-1.682, 6.182, -13.295], [4.447, 1.142, -13.272], [3.033, 3.608, -12.267], [1.395, 6.692, -12.226], [-0.058, 3.769, -12.153], [4.654, 6.102, -12.09], [1.588, 0.769, -12.088], [6.212, 3.392, -12.057], [1.517, 2.661, -10.487], [3.077, 5.329, -10.451], [0.027, 5.348, -10.432], [-1.521, 2.7, -10.413], [4.61, 2.695, -10.397], [-4.557, 7.957, -10.382], [6.105, 5.277, -10.353], [3.022, 0.012, -10.363], [1.53, 7.962, -10.356], [-0.024, 1.754, -9.811], [6.151, 1.735, -9.802], [-0.05, 7.132, -9.773], [3.1, 1.774, -9.788], [1.547, 4.458, -9.792], [3.086, 7.128, -9.782], [-1.543, 4.485, -9.756], [-3.053, 7.067, -9.712], [4.603, 4.419, -9.699], [0.005, 1.772, -7.902], [6.153, 1.78, -7.895], [1.544, 4.433, -7.892], [3.069, 1.787, -7.882], [3.088, 7.094, -7.88], [-0.014, 7.098, -7.872], [-1.53, 4.447, -7.866], [4.595, 4.44, -7.826], [-3.074, 7.082, -7.83], [7.692, 0.885, -7.263], [1.538, 6.217, -7.261], [1.538, 0.884, -7.254], [0.005, 3.544, -7.259], [4.612, 0.89, -7.258], [6.153, 3.549, -7.246], [3.066, 3.547, -7.229], [4.61, 6.213, -7.218], [-1.534, 6.214, -7.218], [1.538, 6.213, -5.357], [4.613, 0.889, -5.356], [3.07, 3.549, -5.338], [4.612, 6.214, -5.331], [7.69, 0.887, -5.359], [6.154, 3.551, -5.349], [-1.535, 6.212, -5.332], [1.538, 0.887, -5.353], [0.002, 3.549, -5.357], [3.074, 7.103, -4.727], [6.152, 1.775, -4.73], [4.612, 4.437, -4.723], [-3.076, 7.103, -4.723], [0.001, 1.774, -4.73], [-1.535, 4.436, -4.725], [0.002, 7.103, -4.727], [3.074, 1.774, -4.726], [1.536, 4.439, -4.726], [3.076, 7.103, -2.836], [6.152, 1.776, -2.836], [4.614, 4.44, -2.836], [-3.076, 7.103, -2.836], [0.0, 1.776, -2.836], [-1.538, 4.44, -2.836], [0.0, 7.103, -2.836], [3.076, 1.776, -2.836], [1.538, 4.44, -2.836], [0.0, 0.0, -2.205], [7.69, 2.664, -2.205], [6.152, 5.327, -2.205], [-1.538, 7.991, -2.205], [1.538, 2.664, -2.205], [0.0, 5.327, -2.205], [1.538, 7.991, -2.205], [4.614, 2.664, -2.205], [3.076, 5.327, -2.205], [0.0, 0.0, -0.312], [7.69, 2.664, -0.312], [6.152, 5.327, -0.312], [-1.538, 7.991, -0.312], [1.538, 2.664, -0.312], [0.0, 5.327, -0.312], [1.538, 7.991, -0.312], [4.614, 2.664, -0.312], [3.076, 5.327, -0.312], [3.076, 7.103, 0.312], [6.152, 1.776, 0.312], [4.614, 4.44, 0.312], [-3.076, 7.103, 0.312], [0.0, 1.776, 0.312], [-1.538, 4.44, 0.312], [0.0, 7.103, 0.312], [3.076, 1.776, 0.312], [1.538, 4.44, 0.312], [3.076, 7.103, 2.199], [6.152, 1.776, 2.199], [4.614, 4.44, 2.199], [-3.076, 7.103, 2.199], [0.0, 1.776, 2.199], [-1.538, 4.44, 2.199], [0.0, 7.103, 2.199], [3.076, 1.776, 2.199], [1.538, 4.44, 2.199], [1.538, 6.215, 2.83], [4.614, 0.888, 2.83], [3.076, 3.552, 2.83], [4.614, 6.215, 2.83], [7.69, 0.888, 2.83], [6.152, 3.552, 2.83], [-1.538, 6.215, 2.83], [1.538, 0.888, 2.83], [0.0, 3.552, 2.83], [1.54, 6.218, 4.729], [4.617, 0.886, 4.728], [3.076, 3.552, 4.726], [4.615, 6.216, 4.729], [7.691, 0.888, 4.729], [6.153, 3.551, 4.729], [-1.536, 6.215, 4.729], [1.54, 0.89, 4.726], [0.003, 3.552, 4.727], [3.078, 7.104, 5.351], [6.153, 1.776, 5.35], [4.613, 4.439, 5.346], [-3.074, 7.108, 5.345], [0.001, 1.776, 5.347], [-1.534, 4.438, 5.347], [0.001, 7.103, 5.351], [3.081, 1.776, 5.344], [1.54, 4.444, 5.347], [0.003, 1.776, 7.24], [1.542, 4.447, 7.24], [3.086, 1.776, 7.236], [4.615, 4.44, 7.237], [-1.532, 4.438, 7.238], [-3.073, 7.111, 7.235], [3.081, 7.105, 7.252], [6.155, 1.774, 7.251], [0.002, 7.102, 7.251], [1.546, 2.668, 7.851], [-3.071, 5.332, 7.854], [-1.532, 2.666, 7.871], [3.082, 5.328, 7.875], [4.618, 2.668, 7.871], [-1.538, 7.994, 7.87], [-4.607, 7.994, 7.875], [1.54, 7.987, 7.872], [0.0, 5.324, 7.877], [1.556, 2.674, 9.724], [6.159, 5.338, 9.727], [7.696, 2.662, 9.773], [4.627, 2.669, 9.777], [3.088, 5.334, 9.782], [3.079, 0.005, 9.769], [0.007, 0.006, 9.782], [-0.006, 5.318, 9.781], [1.539, 7.98, 9.779], [4.654, 4.462, 10.378], [6.162, 1.757, 10.382], [-3.068, 7.084, 10.403], [3.066, 1.794, 10.391], [0.042, 1.803, 10.38], [-0.005, 7.1, 10.394], [-1.573, 4.449, 10.419], [3.08, 7.114, 10.408], [1.545, 4.42, 10.401], [4.677, 2.731, 12.45], [3.018, 0.068, 12.494], [0.065, 0.123, 12.511], [7.703, 2.609, 12.478], [-0.004, 5.299, 12.515], [3.117, 5.301, 12.501], [1.491, 7.877, 12.636], [6.09, 5.447, 13.378], [1.678, 2.642, 13.396], [3.48, 7.183, 15.167], [4.512, 1.324, 15.027], [-1.094, 3.519, 15.186], [1.569, 4.984, 15.264], [-1.098, 6.579, 15.364], [5.089, 4.144, 16.053], [0.974, 1.241, 16.032], [2.439, 3.51, 17.712], [6.935, 1.856, 17.728], [-2.958, 6.609, 17.813], [-0.507, 4.594, 17.863], [4.002, 0.752, 17.844], [1.895, 6.694, 18.015], [5.111, 4.048, 19.185], [0.526, 1.258, 19.078], [-1.367, 3.487, 20.601], [3.847, 6.615, 20.473], [3.291, 1.791, 20.571], [6.248, 0.826, 20.662], [1.613, 4.406, 20.628], [-0.616, 6.677, 20.297], [4.87, 3.847, 22.348], [0.319, 1.226, 22.021]]}}], "notes_on_the_results": {"notes": ["the search could add or remove atoms at the chemical potentials given, as if from a reservoir, and the interface energy includes what that gained; had the two crystals been their only source, with pure elements left over, the same cells would give 1.18 J/m², or less if those elements reacted in turn"]}, "run_times": ["structure search with the learned potential PET-MAD, 2 runs (165 to 209 atoms): 773 to 1,003 s each on 16 vCPUs (AMD EPYC).", "r²SCAN relaxation in our DFT code (209 atoms): 561 s on 16 vCPUs (Intel Xeon).", "r²SCAN single point in our DFT code (209 atoms): 2,806 s on 16 vCPUs (Intel Xeon).", "structure search with the learned potential PET-MAD (170 atoms): 1,420 s on 16 vCPUs (AMD EPYC).", "r²SCAN relaxation of a contact's cell in our DFT code (170 atoms): 407 s on 16 vCPUs (Intel Xeon).", "r²SCAN single point of a contact's cell in our DFT code (170 atoms): 184 s on 16 vCPUs (Intel Xeon).", "r²SCAN single point of the bulk semiconductor in our DFT code (8 atoms): 3 s on 16 vCPUs (AMD EPYC).", "r²SCAN single points of the bulk references in our DFT code, 4 runs (1 to 16 atoms): 4 to 34 s each on 8 vCPUs (AMD EPYC, Intel Xeon).", "r²SCAN single points of the bulk references in our DFT code, 2 runs (2 atoms): 4 to 6 s each on 16 vCPUs (AMD EPYC)."]}